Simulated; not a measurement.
{"formula": "FeV(P2O7)2", "space_group": "P1", "property": "band gap and magnetic moments under pressure", "method": {"name": "r²SCAN+U (U = 2.5 eV on Fe and 1 eV on V), from cells of slightly less and more volume with the shape and atoms relaxed, at 0 K", "program": "dft", "known_error": "In our tests of r²SCAN on nine mostly stiff crystals without moments, the gap's dE/d ln V was on average 1.0 eV from the measured one and its dE/dP 7 meV per GPa, though a soft crystal's error per GPa can be many times that, and those tests say nothing of a magnet's slopes."}, "notes": ["The remaining notes are on the crystal's structure and ground state.", "In our tests on oxides, the gap in r²SCAN with a U missed measured ones by 0.5 eV on average, and was about as often too wide as too narrow.", "r²SCAN+U can choose the wrong magnetic order, or give one to a crystal that really has none."], "values": {"gap_slope_with_pressure_meV_per_GPa": 39.6, "gap_slope_with_log_volume_eV": -2.19, "least_direct_gap_slope_with_log_volume_eV": -2.27, "log_moment_slope_with_log_volume": 0.02, "hydrostatic_bulk_modulus_GPa": 55.2}, "structure": {"cell": {"a": 4.811, "b": 6.958, "c": 7.948, "alpha": 89.51, "beta": 89.06, "gamma": 74.05}, "sites": [["Fe", "1a", -0.0037, 0.0012, 0.0007], ["V", "1a", 0.4274, 0.5402, 0.4986], ["P", "1a", 0.4546, 0.1588, 0.76], ["P", "1a", 0.6017, 0.7633, 0.1792], ["P", "1a", 0.8202, 0.7726, 0.6864], ["P", "1a", 0.9845, 0.3775, 0.2637], ["O", "1a", 0.0748, 0.1876, 0.168], ["O", "1a", 0.0661, 0.7096, 0.5561], ["O", "1a", 0.1824, 0.1034, 0.8024], ["O", "1a", 0.2477, 0.4401, 0.3229], ["O", "1a", 0.3655, 0.8015, 0.0536], ["O", "1a", 0.386, 0.3458, 0.6434], ["O", "1a", 0.4827, 0.7369, 0.3594], ["O", "1a", 0.6153, 0.6388, 0.6695], ["O", "1a", 0.6453, 0.9923, 0.6321], ["O", "1a", 0.6335, 0.183, 0.9068], ["O", "1a", 0.782, 0.3752, 0.4165], ["O", "1a", 0.781, 0.9078, 0.1866], ["O", "1a", 0.8077, 0.5438, 0.1395], ["O", "1a", 0.9242, 0.7759, 0.8615]], "relaxed_in": "r²SCAN+U (U = 2.5 eV on Fe and 1 eV on V)", "starting_structure": "a calculated one from the Materials Project"}, "ground_state": {"method": "r²SCAN+U", "program": "dft", "energy_above_hull_meV_per_atom": 27, "band_gap_eV": 1.39, "magnetic_order": "antiferromagnetic"}, "notes_on_the_results": {"notes": ["With 2% less and more volume (steps of 0.02 in ln V), and the shape and atoms relaxed, in the same magnetic order, the pressure changes by +1.07 and −1.14 GPa, which is a bulk modulus of 55.2 GPa. Each 1% of volume changes a by 0.28%, b by 0.00% and c by 0.53%, and the angles too.", "The r²SCAN+U gap changes by +42 meV when squeezed and by −45 meV when stretched, so dE/d ln V is −2.19 eV and dE/dP is 39.6 meV per GPa.", "The least direct gap changes by +44 meV when squeezed and by −47 meV when stretched, so its dE/d ln V is −2.27 eV and its dE/dP is 41.1 meV per GPa.", "The integral of the spin density's size, which is 0.25 μB per atom, changes by −0.04% when squeezed and by +0.04% when stretched, so d ln m/d ln V is 0.02."]}, "run_times": {"this_property": ["r²SCAN+U relaxation in a fixed cell, 11 runs (40 atoms, 90 k-points, spin-polarised): from 3.0 min (5 steps) to 5.2 min (7 steps) on 16 vCPUs (AMD EPYC), summing to 42 min.", "r²SCAN+U single point with band energies, 3 runs (40 atoms, 90 k-points, bands at 50 k-points, spin-polarised): 2.2 to 2.5 min each on 16 vCPUs (AMD EPYC), summing to 7.0 min.", "Together these used 13 vCPU-hours."]}}